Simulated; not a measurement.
{"title": "Electromigration: the electrons' wind on Si as it jumps into a vacancy of IrSi", "method": "Plane-wave PAW DFT, at 570 eV with a Fermi–Dirac smearing of 0.1 eV and no spin–orbit coupling, in a cell of 128 sites at the cold lattice. r²SCAN relaxed this named jump's ends, from shaken starts, and its path, by a nudged elastic band of five images that also tried three routes to the side, and searched its start and top for lower electronic states. Other routes through the crystal weren't searched here. On a spline through that band, and with no further relaxation, 21 images gave self-consistent Hamiltonians on 4×4×4 k-points, which the program projected on s, p and d orbitals on 2×2×2. The highest energy is that of a parabola through the top three. The wind is from our own script, and not from that program. It sets each Hamiltonian into the infinite crystal, solves for the scattered waves at the Fermi level (broadened by 0.06 eV) to all orders, fills them as a current would with one relaxation time for all, and sums their work on the atom and its yielding neighbours. Between images it interpolates the Hamiltonians by a cubic, and takes more points of that wherever the force peaks. PBEsol, RPBE and LAK take the same path, scaled to each one's own volume of the crystal, and start from the same spin state. This is a jump in the bulk, whereas atoms in a thin line mostly move along its boundaries and faces. LAK's energies aren't given.", "our tests": "From cells of 64 sites to ones of 108 or 125, r²SCAN's K changed by 1 to 11% for the own atoms of Al, Cu and Mo, by 9 µΩ·cm (over half of a value near zero) for Rh's, and by 40% for Ni in NiAl. From about 100 sites to twice as many, it changed by 7% for that jump and by 4% for one of Al in CuAl2. Twice as many images changed it by 2% or less for Mn in Cu and Nb in Al3Nb, by 3 and 12 µΩ·cm (17% and nearly all, of values near zero) for Ir in IrAl and Rh in RhSi, and by 6 to 48% for Co in Cu, Rh, Ir, W and Co2Si, whose electronic state seems to switch on the way. A band of 11 images changed it by at most 5% in five crooked jumps, and twice the broadening raised Mo's by 11%. On unrelaxed jumps in PBEsol, a rough second route through the program's own linear response gave the force at the top within about 15% in Cu and Al and 35% in Mo. The single relaxation time is untested, and matters most where electrons and holes nearly cancel.", "lab check": "This method missed its lab check. Against 14 firmly measured effective charges times resistivities, nearly all in noble or simple metals, the main method had the wrong sign in 1 (sodium, whose cold cell distorted), and erred by a factor of 1.7 on average, with a wrong sign counted as tenfold. Against 14 less certain ones it had the wrong sign in 4, and the factor was 3.3. In transition metals its sign was wrong in 3 of 4. Most measurements include the direct force, and laboratories differ severalfold. We found none for Ru, Mo, Rh, Ir, W or a compound.", "host": {"formula": "IrSi", "structure": "MnP type", "space group": "Pnma (62)", "a, b and c in r²SCAN, Å": [5.538, 3.266, 6.258]}, "jump": {"sites": "from the Si site to another", "length, Å": 3.62, "in units of a, b and c": [-0.5, 0.0, 0.37], "its path, in r²SCAN": "With its copies this jump leads only along chains. By itself it then carries matter only that way, so K along the jump needn't be that of the drift."}, "result": {"about": "K is the current's work over the whole jump, divided by the jump's length, the charge e and the current density. It's negative where the atom is pushed along the electrons' flow, towards the anode, and K over the metal's resistivity is the wind's part of this jump's effective charge Z*. The field's direct force isn't in it. An element's measured Z* combines all the jumps that carry it through the crystal, and a solute's also has the flow of vacancies around it.", "the wind's coefficient K, in µΩ·cm, for a current along the jump": {"r²SCAN": 191, "PBEsol": 177, "RPBE": 155, "LAK": 214}, "K with the Fermi level 0.05 eV lower and higher, in r²SCAN": [142, 204], "direction": "As calculated, with the current along the jump, the wind pushes it against the electrons' flow in each method, and their range is 32% of their mean. K's real sign may be the opposite, since this method often had the wrong sign against the few, uncertain measurements in transition metals. This record's doubts may reach the sign too.", "K for other currents, over the jump's length in their direction, in r²SCAN": {"along a": 26, "along c": 424}, "the size of its mean force at 10 MA/cm², in r²SCAN, eV/µm": 0.19, "the highest energy over the start, with no current, eV": {"r²SCAN": 2.34, "PBEsol": 2.41, "RPBE": 2.17}, "rates": {"about": "The common logarithm of (kT/h) exp(−E/kT), per second, for this jump once the vacancy is there, with the highest energy as E. The prefactor is assumed, so it may be a power of ten or two off. In our tests, larger cells changed such barriers by up to 7%, or by up to about 2.5 powers of ten at 105 °C.", "105 °C": {"r²SCAN": -18.3, "PBEsol": -19.2, "RPBE": -16.0}, "400 °C": {"r²SCAN": -4.4, "PBEsol": -4.9, "RPBE": -3.1}}}, "along the path, in r²SCAN": {"the atom's progress along the jump at each image, Å": [-0.04, -0.03, 0.01, 0.07, 0.19, 0.37, 0.61, 0.91, 1.25, 1.62, 2.0, 2.36, 2.69, 2.98, 3.22, 3.4, 3.53, 3.61, 3.65, 3.67, 3.68], "energy at each image, eV": [0.0, 0.08, 0.19, 0.29, 0.41, 0.68, 1.16, 1.78, 2.23, 2.33, 2.33, 2.13, 1.64, 1.22, 0.97, 0.71, 0.46, 0.29, 0.18, 0.07, 0.0], "K in each stretch between images, µΩ·cm (none where the atom advances under 0.08 Å, though the work there counts in the whole)": [null, null, null, 389, 333, 332, 121, 23, 104, 197, 165, 87, 101, -89, -453, -437, -104, null, null, null], "its nearest atoms in r²SCAN, Å": {"at the start": ["1 Ir at 2.39", "1 Ir at 2.40", "1 Ir at 2.43", "1 Ir at 2.51", "1 Ir at 2.53", "1 Ir at 2.61", "1 Si at 2.66", "1 Si at 2.67"], "at the top": ["1 Ir at 2.24", "1 Ir at 2.25", "1 Ir at 2.48", "1 Si at 2.48", "1 Si at 2.52"]}, "the whole defect's resistivity, µΩ·cm per at.%": {"by our script, with Ziman's formula, along the jump": {"at the start": 412.0, "at the middle image": 485.0}}}, "doubts": ["Some of these results are doubtful; see the notes after them."], "series": ["The electrons' wind on the host atoms in conductors for wiring"], "structures, in r²SCAN": {"crystal": {"primitive vectors, Å": [[0.0, -3.2657, 0.0], [-5.5375, 0.0, 0.0], [0.0, 0.0, -6.2583]], "atoms, Å": ["Si -4.5337 -2.4493 -2.7296", "Si -1.0038 -0.8164 -3.5287", "Si -1.765 -2.4493 -0.3996", "Si -3.7726 -0.8164 -5.8587", "Ir -5.5312 -2.4493 -4.9746", "Ir -0.0064 -0.8164 -1.2837", "Ir -2.7624 -2.4493 -4.4129", "Ir -2.7751 -0.8164 -1.8454"], "supercell, in primitive vectors": [[-2, 2, 0], [-2, -2, 0], [-2, 0, 2]]}, "the jump's two sites, Å": [[-4.5337, -2.4493, -2.7296], [-7.3025, -2.4493, -0.3996]], "the atom and its nearest at the start, from its first site": ["Si -0.008 0.013 -0.07", "Ir -1.025 1.665 1.318", "Ir -0.992 -1.648 1.361", "Ir 1.768 0.085 -1.734", "Ir -0.998 -0.082 -2.379", "Ir 1.823 -1.485 0.815", "Ir 1.79 1.669 0.852", "Si -1.972 -1.62 -0.827", "Si -1.998 1.574 -0.927", "Si -0.004 3.25 -0.065", "Si 0.107 -3.241 0.017", "Si 0.754 1.579 3.026", "Si 0.804 -1.542 3.02", "Si 0.782 -1.632 -3.126", "Si 0.691 1.655 -3.166", "Si 2.919 0.057 2.27", "Si 3.578 1.713 -0.768", "Si 3.611 -1.636 -0.855", "Ir 1.775 3.268 -1.717", "Ir -0.947 -3.316 -2.235", "Ir 1.808 -3.269 -1.68"], "the atom and its nearest at the top, from its first site": ["Si -1.625 -0.007 0.795", "Ir -1.009 -2.056 1.469", "Ir -1.026 2.022 1.551", "Si -2.034 1.756 -0.904", "Ir -3.699 1.361 0.833", "Si -1.923 -1.848 -0.898", "Ir -3.756 -1.732 0.817", "Ir -1.067 -0.013 -2.067", "Ir -0.972 -0.212 3.947", "Ir -3.775 -0.193 -1.72", "Si 0.696 1.66 3.197", "Si 0.797 -1.736 3.106", "Si -2.901 3.285 2.246", "Si -2.786 -3.3 2.395", "Si 0.009 3.372 -0.026", "Ir 1.729 1.868 0.934", "Ir 1.783 -1.877 0.906", "Si 0.087 -3.407 -0.077", "Si -5.501 -0.124 -0.064", "Si -4.633 1.428 3.079"]}, "notes_on_the_results": {"doubts": ["Even the cell's outer half moves by 0.12 Å (rms), so the strain fills the cell. The host may have distorted as a whole, and then neither K nor the energies are a lone jump's."]}, "run_times": ["r²SCAN relaxation of the perfect crystal (8 atoms): 26 s on 8 vCPUs (AMD EPYC).", "r²SCAN relaxations and nudged elastic band in the DFT code (127 atoms): 8,825 s on 16 vCPUs (AMD EPYC).", "r²SCAN single points along a jump, with their models in local orbitals, in the DFT code (127 atoms): 9,841 s on 32 vCPUs (Intel Xeon).", "PBEsol stresses of the perfect crystal, for its volume, in the DFT code (8 atoms): 37 s on 8 vCPUs (AMD EPYC).", "PBEsol single points along a jump, with their models in local orbitals, in the DFT code (127 atoms): 10,613 s on 32 vCPUs (Intel Xeon).", "RPBE stresses of the perfect crystal, for its volume, in the DFT code (8 atoms): 37 s on 8 vCPUs (AMD EPYC).", "RPBE single points along a jump, with their models in local orbitals, in the DFT code (128 atoms): 14,534 s on 32 vCPUs (Intel Xeon).", "LAK stresses of the perfect crystal, for its volume, in the DFT code (8 atoms): 60 s on 8 vCPUs (AMD EPYC).", "LAK single points along a jump, with their models in local orbitals, in the DFT code (127 atoms): 12,046 s on 32 vCPUs (Intel Xeon).", "r²SCAN residual resistivity in the DFT code (127 atoms): 695 s on 16 vCPUs (AMD EPYC)."]}